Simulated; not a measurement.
{"material": "amorphous SiO₂/largely crystalline HfO₂ with an oxide layer of 50% Nb and 50% Tl", "family": "dipole layers between amorphous silica and largely crystalline hafnia", "design": {"dopant": "Nb", "codopant": "Tl", "share": 50}, "added_cations_1e14_per_cm2": {"Nb": 3.63, "Tl": 3.63}, "method": "Learned potentials made this structure. NEP89 quenched the two films, and PET-MAD relaxed them, and then, with every mass set to 25 u, melted the middle of the stack at 5000 K, held it at 3200 K for 4.5 ps, cooled it to 1400 K in 9 ps and then to 100 K, and relaxed it. r²SCAN at 500 eV (PAW, Γ point, dipole correction) then relaxed it for up to 12 steps, towards 0.12 eV/Å. Atoms tagged 0 stayed where the potentials put them, and those tagged 2 moved as one body. The undoped stacks' and crystalline oxides' values were calculated beforehand in the DFT code, with the same PAW files. A threshold shift is the vacuum step of a blank, which is the same stack with a layer of HfO₂, less this stack's.", "check_against_measurements": "This method missed its check: for six elements, differences between mean shifts were 0.32 V off, where 0.25 was allowed and predicting no change gives 0.44. That supports a large change's direction, and not its size. The other quantities are unchecked. No measured shift was compared for Nb. No measured shift was compared for Tl.", "limits": "There is no silicon channel, gate metal or fixed charge, and the layer was put at the interface by hand. The potentials have no explicit long-range electrostatics. PET-MAD's energies favour large dipoles more than r²SCAN's do, so it probably exaggerates differences between layers. The slab's free faces can set its gap. The melt's height is fixed by an assumed volume for each oxide, which the added thickness mostly repeats.", "note": "This is one small glass. Its step scatters from glass to glass by 0.6 to 1.2 V, depending on the layer, so only the mean of many is a prediction. A state's shares are as the DFT code divides it among the atoms, and another division would give other shares.", "zero_of_the_shifts": "The blank only adds HfO₂ to HfO₂, which should shift nothing, yet its vacuum step lies 0.26 ± 0.05 V from that of the stack with no layer, for an unknown cause. So the zero of these shifts is unsure by about that much, and those from the blank were mostly more negative than the measured ones.", "threshold_shift_of_all_cells_V": {"mean": -0.577, "standard_error": 0.077, "cells": 125, "mean_from_the_stack_with_no_layer": -0.313}, "r2SCAN": {"vacuum_step_hafnia_less_silica_eV": -1.254, "slab_gap_eV": 3.293, "highest_filled_state_shares": {"O": 0.95, "Si": 0.05, "Hf": 0.0, "Nb": 0.0, "Tl": 0.0}, "lowest_empty_state_shares": {"O": 0.32, "Si": 0.01, "Hf": 0.01, "Nb": 0.63, "Tl": 0.02}, "threshold_shift_V": 0.109, "largest_force_left_eV_per_angstrom": 0.083, "dopants": {"Nb": {"effective_coordination_number": 4.2, "oxygen_bond_angstrom": 1.873, "share_of_its_oxygens_on_Si": 0.35, "share_of_its_oxygens_on_Hf": 0.47}, "Tl": {"effective_coordination_number": 4.5, "oxygen_bond_angstrom": 2.788, "share_of_its_oxygens_on_Si": 0.32, "share_of_its_oxygens_on_Hf": 0.63}}, "Si_O_Si_bridges": 45, "oxygens_on_one_Si": 7, "O_O_bonds": 0}, "structure_from_the_learned_potentials": {"cell_angstrom": [10.5, 10.5, 29.0], "elements": "O O O O O O O O O Si O O Si Si O Si Si Si O O O O O O O Si O O O O O Si O O O O O O O O O O Si Si Si O Si O O O Si O O O Si Si O O Si Si Si O Si O Si Si O O Si O Si Si O Hf O O Hf Hf Hf O O Hf Hf O O O O Hf O O O O Hf Hf Hf Hf Hf O O O O Hf Hf O O O Hf O Hf O O O Hf Hf O O Hf O O Hf O Hf O O O Hf Hf O O O O O O Hf O O O O O O O O O O O O Nb Tl O O Tl O Tl O O O O Nb O Tl Nb O Nb O", "tags": "01101110110101000101001000100111001000011100110111111101000100000100111121112212122111121122111111222112222212221121222222121221111122122212111111111111111111111111", "positions_angstrom": [[2.528, 2.356, 7.623], [2.592, 8.499, 11.384], [9.368, 0.066, 10.663], [9.384, 2.866, 5.35], [2.732, 2.883, 12.072], [0.19, 3.783, 11.809], [5.981, 7.055, 15.242], [5.701, 1.542, 8.008], [4.261, 1.926, 10.17], [2.187, 8.23, 9.741], [9.777, 0.232, 5.62], [1.204, 6.883, 10.36], [1.121, 2.605, 8.397], [9.558, 0.665, 12.146], [4.651, 5.591, 5.08], [5.046, 5.304, 8.235], [5.757, 1.38, 6.395], [9.986, 9.486, 9.582], [10.267, 6.33, 7.436], [8.35, 1.803, 12.399], [6.161, 8.542, 7.738], [0.676, 4.146, 8.24], [4.692, 8.766, 12.879], [8.3, 8.687, 6.068], [2.06, 7.514, 8.221], [2.782, 2.344, 6.004], [3.482, 0.436, 12.233], [6.246, 7.569, 5.295], [6.214, 5.723, 7.203], [9.362, 8.073, 10.084], [1.095, 9.491, 9.608], [10.134, 6.729, 10.52], [2.756, 3.814, 5.316], [6.211, 10.37, 5.921], [6.858, 2.055, 10.26], [10.495, 1.789, 7.556], [9.468, 9.701, 8.074], [2.093, 6.323, 5.911], [4.251, 1.66, 5.782], [3.812, 8.821, 9.284], [1.267, 2.218, 9.943], [6.114, 8.394, 10.615], [6.706, 8.83, 6.241], [8.045, 3.649, 5.937], [3.206, 9.364, 12.542], [5.44, 2.284, 12.465], [3.29, 5.213, 5.899], [7.153, 8.342, 13.304], [0.551, 1.306, 12.258], [4.993, 6.548, 9.259], [3.988, 1.87, 11.76], [5.479, 4.008, 9.119], [6.556, 0.022, 12.011], [9.659, 6.394, 12.067], [1.117, 7.121, 6.95], [6.816, 1.596, 11.803], [1.428, 1.684, 5.356], [7.371, 4.934, 5.108], [9.78, 4.975, 8.202], [1.212, 2.59, 11.509], [6.162, 5.963, 5.597], [6.855, 2.518, 5.96], [9.676, 9.382, 6.504], [8.59, 4.231, 7.376], [10.389, 1.69, 5.924], [5.281, 8.184, 9.153], [3.717, 4.89, 7.429], [0.492, 8.458, 6.258], [6.144, 8.97, 12.163], [9.425, 5.438, 9.726], [5.567, 2.405, 9.336], [7.24, 8.12, 14.955], [3.56, 9.085, 23.92], [3.544, 4.364, 18.582], [1.871, 3.152, 18.141], [7.188, 4.448, 16.459], [1.811, 2.684, 23.489], [1.812, 7.933, 23.487], [0.118, 4.282, 18.552], [7.063, 6.644, 23.856], [3.546, 2.815, 20.001], [3.56, 5.269, 22.389], [5.311, 7.932, 23.488], [5.359, 5.743, 18.272], [8.859, 4.536, 14.239], [5.467, 8.216, 18.119], [7.061, 5.54, 20.223], [0.065, 0.019, 22.389], [10.466, 5.538, 20.203], [8.836, 8.412, 18.243], [0.059, 3.835, 23.913], [5.31, 9.399, 22.1], [1.854, 1.666, 19.733], [5.279, 1.657, 19.735], [5.386, 6.999, 19.876], [0.052, 9.538, 18.461], [7.032, 4.244, 18.579], [3.595, 8.344, 16.511], [0.062, 6.645, 23.856], [3.562, 1.395, 23.862], [1.812, 4.148, 22.098], [7.121, 9.549, 18.437], [3.532, 9.519, 18.445], [8.813, 9.403, 22.096], [1.813, 1.422, 21.908], [8.814, 6.674, 21.902], [8.811, 2.682, 23.482], [0.062, 9.086, 23.914], [8.816, 1.697, 19.757], [7.058, 3.833, 23.909], [5.308, 1.42, 21.902], [7.062, 1.393, 23.853], [8.815, 6.994, 19.771], [1.776, 7.012, 19.818], [5.311, 6.671, 21.904], [8.753, 0.432, 18.151], [5.309, 2.683, 23.483], [8.81, 4.152, 22.094], [8.817, 1.423, 21.9], [0.061, 5.268, 22.387], [1.814, 6.67, 21.904], [7.061, 0.017, 22.387], [0.066, 0.271, 20.138], [3.561, 3.836, 23.915], [1.947, 0.368, 18.165], [7.06, 5.268, 22.387], [3.561, 0.018, 22.393], [0.126, 2.779, 19.969], [3.614, 8.075, 19.904], [5.276, 0.273, 18.211], [3.618, 5.542, 20.24], [3.563, 0.255, 20.208], [1.814, 9.397, 22.096], [8.812, 7.935, 23.484], [7.076, 0.256, 20.16], [3.561, 6.644, 23.859], [0.062, 1.394, 23.859], [5.309, 4.15, 22.093], [3.671, 5.44, 16.48], [7.062, 9.084, 23.913], [7.024, 2.764, 20.009], [7.43, 4.475, 11.747], [8.697, 5.746, 18.127], [7.08, 8.127, 20.016], [9.601, 10.164, 13.437], [1.782, 5.639, 18.383], [0.644, 10.19, 14.65], [1.464, 6.842, 15.854], [5.261, 3.184, 18.233], [0.976, 1.366, 15.074], [5.175, 5.531, 11.91], [10.369, 4.673, 16.487], [8.011, 1.302, 15.789], [0.03, 8.091, 20.042], [2.202, 9.366, 13.851], [8.807, 3.195, 18.314], [8.535, 7.138, 15.302], [9.062, 4.647, 12.403], [7.175, 9.344, 15.997], [3.032, 2.352, 15.892], [8.706, 5.363, 16.026], [1.727, 8.377, 18.283], [4.759, 6.931, 16.657], [0.162, 9.483, 16.254]]}, "structure_after_r2SCAN": {"cell_angstrom": [10.5, 10.5, 29.0], "elements": "O O O O O O O O O Si O O Si Si O Si Si Si O O O O O O O Si O O O O O Si O O O O O O O O O O Si Si Si O Si O O O Si O O O Si Si O O Si Si Si O Si O Si Si O O Si O Si Si O Hf O O Hf Hf Hf O O Hf Hf O O O O Hf O O O O Hf Hf Hf Hf Hf O O O O Hf Hf O O O Hf O Hf O O O Hf Hf O O Hf O O Hf O Hf O O O Hf Hf O O O O O O Hf O O O O O O O O O O O O Nb Tl O O Tl O Tl O O O O Nb O Tl Nb O Nb O", "tags": "01101110110101000101001000100111001000011100110111111101000100000100111121112212122111121122111111222112222212221121222222121221111122122212111111111111111111111111", "positions_angstrom": [[2.528, 2.356, 7.623], [2.722, 8.338, 11.335], [9.35, 0.147, 10.548], [9.384, 2.866, 5.35], [2.68, 2.785, 12.089], [0.168, 3.74, 11.604], [6.0, 6.6, 14.786], [5.701, 1.542, 8.008], [4.208, 2.031, 10.116], [2.194, 8.218, 9.726], [9.777, 0.232, 5.62], [1.159, 6.89, 10.333], [1.121, 2.605, 8.397], [9.494, 0.664, 12.061], [4.651, 5.591, 5.08], [5.046, 5.304, 8.235], [5.757, 1.38, 6.395], [9.988, 9.498, 9.575], [10.267, 6.33, 7.436], [8.32, 1.821, 12.318], [6.161, 8.542, 7.738], [0.676, 4.146, 8.24], [4.756, 8.784, 12.858], [8.3, 8.687, 6.068], [2.06, 7.514, 8.221], [2.782, 2.344, 6.004], [3.483, 0.343, 11.986], [6.246, 7.569, 5.295], [6.214, 5.723, 7.203], [9.337, 8.106, 10.1], [1.097, 9.483, 9.669], [10.098, 6.752, 10.522], [2.756, 3.814, 5.316], [6.211, 10.37, 5.921], [6.81, 1.976, 10.233], [10.495, 1.789, 7.556], [9.468, 9.701, 8.074], [2.093, 6.323, 5.911], [4.251, 1.66, 5.782], [3.788, 8.864, 9.21], [1.288, 2.121, 9.909], [6.095, 8.43, 10.519], [6.706, 8.83, 6.241], [8.045, 3.649, 5.937], [3.267, 9.307, 12.451], [5.395, 2.182, 12.432], [3.29, 5.213, 5.899], [7.197, 8.107, 13.055], [0.494, 1.277, 12.256], [4.94, 6.563, 9.232], [3.95, 1.83, 11.687], [5.519, 4.02, 9.096], [6.65, -0.042, 12.033], [9.606, 6.355, 12.037], [1.117, 7.121, 6.95], [6.784, 1.536, 11.774], [1.428, 1.684, 5.356], [7.371, 4.934, 5.108], [9.78, 4.975, 8.202], [1.181, 2.523, 11.464], [6.162, 5.963, 5.597], [6.855, 2.518, 5.96], [9.676, 9.382, 6.504], [8.59, 4.231, 7.376], [10.389, 1.69, 5.924], [5.242, 8.195, 9.104], [3.717, 4.89, 7.429], [0.492, 8.458, 6.258], [6.181, 8.916, 12.072], [9.392, 5.448, 9.716], [5.553, 2.423, 9.315], [7.242, 7.716, 14.658], [3.542, 8.538, 23.433], [3.54, 3.821, 18.108], [1.879, 2.607, 17.652], [7.146, 3.972, 16.008], [1.793, 2.138, 23.002], [1.793, 7.387, 23.0], [0.15, 3.736, 18.058], [7.045, 6.097, 23.369], [3.537, 2.278, 19.519], [3.542, 4.723, 21.902], [5.293, 7.386, 23.001], [5.317, 5.201, 17.799], [8.811, 4.211, 13.866], [5.441, 7.661, 17.648], [7.023, 5.006, 19.756], [0.046, -0.527, 21.902], [10.458, 4.999, 19.698], [8.82, 7.886, 17.8], [0.041, 3.288, 23.426], [5.292, 8.853, 21.613], [1.85, 1.119, 19.25], [5.271, 1.109, 19.255], [5.368, 6.463, 19.404], [0.023, 8.996, 18.019], [7.005, 3.719, 18.115], [3.564, 7.773, 16.044], [0.044, 6.099, 23.369], [3.544, 0.848, 23.375], [1.794, 3.602, 21.611], [7.096, 9.017, 17.947], [3.512, 8.958, 17.968], [8.795, 8.857, 21.609], [1.795, 0.875, 21.421], [8.796, 6.128, 21.414], [8.793, 2.136, 22.995], [0.044, 8.54, 23.426], [8.804, 1.181, 19.285], [7.04, 3.286, 23.422], [5.29, 0.874, 21.415], [7.044, 0.847, 23.366], [8.788, 6.482, 19.324], [1.754, 6.466, 19.335], [5.293, 6.125, 21.417], [8.74, -0.082, 17.699], [5.291, 2.136, 22.996], [8.792, 3.605, 21.607], [8.798, 0.877, 21.413], [0.042, 4.722, 21.9], [1.796, 6.124, 21.417], [7.043, -0.53, 21.9], [0.066, -0.256, 19.67], [3.543, 3.289, 23.428], [1.961, -0.164, 17.673], [7.042, 4.722, 21.9], [3.543, -0.529, 21.906], [0.126, 2.242, 19.474], [3.591, 7.53, 19.427], [5.241, -0.264, 17.734], [3.603, 4.996, 19.76], [3.542, -0.289, 19.729], [1.796, 8.851, 21.609], [8.794, 7.389, 22.997], [7.044, -0.262, 19.683], [3.543, 6.097, 23.372], [0.043, 0.847, 23.372], [5.29, 3.603, 21.606], [3.684, 4.889, 15.956], [7.044, 8.538, 23.426], [7.009, 2.238, 19.53], [7.313, 4.455, 11.492], [8.6, 5.26, 17.691], [7.05, 7.599, 19.549], [9.478, 10.037, 13.23], [1.799, 5.102, 17.889], [0.531, 9.96, 14.427], [1.446, 6.37, 15.266], [5.253, 2.632, 17.746], [0.699, 1.068, 15.106], [5.126, 5.474, 11.931], [10.333, 4.25, 16.054], [7.898, 1.057, 15.498], [0.014, 7.554, 19.593], [2.235, 9.371, 13.718], [8.796, 2.688, 17.839], [8.539, 6.755, 14.989], [8.98, 4.573, 12.088], [7.11, 8.893, 15.737], [3.074, 1.646, 15.531], [8.659, 4.957, 15.67], [1.696, 7.841, 17.82], [4.744, 6.378, 16.182], [0.095, 8.949, 15.857]]}, "run_times": ["melt and quench of 2 cells with the learned potential PET-MAD, 64 runs (164 atoms): 2,164 to 11,485 s each on 4 vCPUs (AMD EPYC, Intel Xeon).", "r²SCAN relaxation, 126 runs (164 atoms): 118 to 1,470 s each on 16 vCPUs (AMD EPYC, Intel Xeon).", "HSE06 single point, 4 runs (164 atoms): 446 to 1,003 s each on 16 vCPUs (AMD EPYC, Intel Xeon)."]}